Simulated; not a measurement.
{"material": "amorphous SiO₂/largely crystalline HfO₂ with an oxide layer of 75% Te and 25% La", "family": "dipole layers between amorphous silica and largely crystalline hafnia", "design": {"dopant": "Te", "codopant": "La", "share": 25}, "added_cations_1e14_per_cm2": {"La": 1.81, "Te": 5.44}, "method": "Learned potentials made this structure. NEP89 quenched the two films, and PET-MAD relaxed them, and then, with every mass set to 25 u, melted the middle of the stack at 5000 K, held it at 3200 K for 4.5 ps, cooled it to 1400 K in 9 ps and then to 100 K, and relaxed it. r²SCAN at 500 eV (PAW, Γ point, dipole correction) then relaxed it for up to 12 steps, towards 0.12 eV/Å. Atoms tagged 0 stayed where the potentials put them, and those tagged 2 moved as one body. The undoped stacks' and crystalline oxides' values were calculated beforehand in the DFT code, with the same PAW files. A threshold shift is the vacuum step of a blank, which is the same stack with a layer of HfO₂, less this stack's.", "check_against_measurements": "This method missed its check: for six elements, differences between mean shifts were 0.32 V off, where 0.25 was allowed and predicting no change gives 0.44. That supports a large change's direction, and not its size. The other quantities are unchecked. No measured shift was compared for Te.", "limits": "There is no silicon channel, gate metal or fixed charge, and the layer was put at the interface by hand. The potentials have no explicit long-range electrostatics. PET-MAD's energies favour large dipoles more than r²SCAN's do, so it probably exaggerates differences between layers. The slab's free faces can set its gap. The melt's height is fixed by an assumed volume for each oxide, which the added thickness mostly repeats.", "note": "This is one small glass. Its step scatters from glass to glass by 0.6 to 1.2 V, depending on the layer, so only the mean of many is a prediction. A state's shares are as the DFT code divides it among the atoms, and another division would give other shares.", "zero_of_the_shifts": "The blank only adds HfO₂ to HfO₂, which should shift nothing, yet its vacuum step lies 0.26 ± 0.05 V from that of the stack with no layer, for an unknown cause. So the zero of these shifts is unsure by about that much, and those from the blank were mostly more negative than the measured ones.", "threshold_shift_of_all_cells_V": {"mean": -0.716, "standard_error": 0.081, "cells": 128, "mean_from_the_stack_with_no_layer": -0.451}, "r2SCAN": {"vacuum_step_hafnia_less_silica_eV": -0.224, "slab_gap_eV": 3.18, "highest_filled_state_shares": {"Si": 0.0, "O": 0.92, "Hf": 0.03, "Te": 0.02, "La": 0.03}, "lowest_empty_state_shares": {"Si": 0.0, "O": 0.43, "Hf": 0.01, "Te": 0.54, "La": 0.02}, "threshold_shift_V": -1.708, "largest_force_left_eV_per_angstrom": 0.056, "dopants": {"La": {"effective_coordination_number": 5.98, "oxygen_bond_angstrom": 2.441, "share_of_its_oxygens_on_Si": 0.0, "share_of_its_oxygens_on_Hf": 0.58}, "Te": {"effective_coordination_number": 2.98, "oxygen_bond_angstrom": 1.892, "share_of_its_oxygens_on_Si": 0.12, "share_of_its_oxygens_on_Hf": 0.41}}, "Si_O_Si_bridges": 47, "oxygens_on_one_Si": 2, "O_O_bonds": 0}, "structure_from_the_learned_potentials": {"cell_angstrom": [10.5, 10.5, 30.0], "elements": "Si O O O O Si Si O O O Si O Si O O Si Si O Si Si O O O O O O O Si O O Si O O O O O O O Si O Si Si O O Si O Si O O O O Si O O O O Si O O O Si O O Si O O Si O O Si Si Si O Hf Hf O O O O O O O O Hf O Hf O O O O O Hf O Hf O Hf O O O O O Hf Hf O O Hf Hf O O O O O Hf Hf O O O O Hf Hf O O O O Hf Hf O O O O Hf Hf O O Hf Hf O Hf Hf O O O Hf O O O O O Te Te O Te O O O O O Te La O Te O La Te O O O", "tags": "00000101101101110010101010110010110000110110010101101101111000011010010022122212111111222121212112212111221211122211112212211211122222211221221111111111111111111111111", "positions_angstrom": [[2.89, 8.423, 5.781], [7.888, 6.806, 6.129], [8.286, 2.009, 7.107], [9.665, 8.575, 5.633], [4.387, 8.602, 5.205], [8.6, 1.267, 13.389], [6.776, 9.222, 8.662], [4.238, 3.372, 9.834], [0.108, 4.64, 12.477], [8.072, 8.752, 7.798], [10.487, 9.834, 12.162], [0.123, 6.015, 10.273], [1.938, 3.24, 6.848], [7.668, 9.755, 9.972], [2.878, 0.413, 18.687], [9.051, 5.856, 9.906], [1.843, 8.073, 8.322], [3.144, 2.26, 6.368], [7.997, 8.553, 11.081], [1.388, 6.0, 6.322], [6.35, 2.016, 10.456], [4.971, 0.527, 5.615], [1.445, 9.153, 12.403], [1.742, 9.541, 5.423], [8.497, 4.651, 10.892], [8.966, 5.626, 8.317], [8.214, 7.177, 10.259], [9.464, 3.689, 11.801], [0.643, 9.047, 7.78], [0.4, 2.81, 6.543], [0.434, 1.458, 10.076], [2.182, 4.626, 6.085], [3.931, 8.175, 11.737], [8.79, 2.842, 12.989], [7.006, 9.18, 5.37], [5.868, 2.868, 6.06], [1.496, 6.551, 7.854], [10.315, 5.756, 6.025], [2.327, 8.093, 11.521], [5.648, 8.41, 9.64], [8.16, 8.385, 6.204], [6.142, 1.112, 11.777], [7.6, 0.607, 12.279], [10.125, 0.452, 6.153], [8.85, 5.644, 6.694], [2.026, 1.794, 10.253], [0.329, 9.528, 6.243], [2.058, 8.228, 9.913], [4.987, 1.571, 8.119], [10.134, 2.665, 10.768], [1.88, 6.652, 12.1], [9.874, 1.693, 7.125], [0.132, 0.05, 10.74], [5.142, 10.414, 11.385], [2.157, 7.042, 5.345], [6.643, 8.344, 12.006], [5.297, 8.815, 11.174], [2.177, 4.396, 10.893], [9.308, 8.732, 11.996], [5.635, 9.435, 7.535], [4.702, 1.822, 6.526], [6.578, 3.609, 8.421], [3.113, 8.473, 7.398], [1.086, 5.433, 11.443], [3.425, 5.955, 18.832], [1.97, 3.516, 8.432], [2.634, 3.26, 9.868], [10.328, 1.296, 8.609], [8.047, 4.34, 6.229], [5.54, 2.648, 9.222], [7.188, 3.207, 6.951], [5.518, 9.542, 5.922], [3.512, 2.092, 22.967], [0.011, 0.621, 24.36], [1.698, 7.463, 19.243], [7.008, 2.091, 22.972], [5.257, 4.579, 24.737], [5.263, 7.02, 24.788], [5.095, 0.72, 20.465], [5.264, 9.828, 24.733], [10.427, 8.804, 19.093], [8.778, 6.002, 20.969], [8.752, 8.739, 21.097], [3.411, 10.018, 20.637], [5.518, 1.978, 13.013], [0.076, 4.938, 20.705], [0.009, 4.619, 22.78], [0.006, 7.343, 22.975], [0.017, 9.87, 22.776], [8.798, 0.763, 20.908], [1.764, 9.825, 24.731], [5.351, 7.463, 19.465], [3.509, 4.62, 22.782], [3.504, 4.719, 20.638], [0.01, 2.094, 22.974], [7.023, 4.845, 20.719], [1.677, 8.717, 21.047], [3.51, 7.34, 22.977], [8.758, 4.579, 24.736], [8.651, 3.448, 21.113], [7.014, 7.338, 22.969], [1.688, 2.217, 19.369], [8.786, 7.436, 19.476], [10.461, 6.26, 19.099], [1.764, 1.767, 24.784], [3.512, 0.621, 24.358], [5.417, 2.288, 19.21], [8.756, 7.023, 24.795], [7.737, 1.28, 14.782], [5.252, 7.15, 17.32], [10.36, 1.332, 15.688], [3.516, 9.865, 22.777], [7.01, 5.873, 24.364], [8.758, 3.209, 23.262], [5.354, 3.451, 21.08], [3.596, 8.48, 19.355], [3.529, 3.16, 19.285], [9.197, 9.149, 15.438], [7.009, 0.623, 24.363], [8.759, 8.459, 23.26], [7.057, 3.578, 19.064], [1.757, 4.575, 24.736], [8.764, 9.832, 24.728], [5.198, 5.974, 20.818], [8.814, 2.235, 19.423], [1.759, 8.456, 23.26], [0.034, 3.46, 19.397], [1.742, 0.77, 20.868], [4.656, 6.101, 14.742], [5.258, 1.772, 24.79], [5.259, 3.211, 23.262], [5.263, 8.457, 23.261], [1.754, 7.018, 24.79], [7.01, 9.869, 22.779], [0.005, 5.871, 24.365], [7.006, 10.156, 20.609], [1.805, 3.464, 21.141], [1.761, 3.209, 23.26], [3.507, 5.871, 24.367], [7.144, 1.056, 19.064], [8.758, 1.772, 24.789], [7.011, 4.616, 22.781], [10.499, 10.139, 20.643], [7.088, 6.185, 19.141], [8.545, 7.268, 17.291], [1.853, 7.973, 17.347], [6.912, 4.34, 14.73], [5.341, 8.769, 21.145], [3.927, 5.836, 16.894], [6.236, 5.819, 13.829], [5.315, 0.004, 15.143], [5.847, 1.76, 14.943], [1.555, 2.82, 17.348], [7.472, 6.902, 14.915], [8.98, 3.13, 17.322], [1.861, 5.966, 20.789], [7.004, 8.736, 19.156], [0.079, 3.067, 16.223], [7.413, 4.989, 17.072], [4.931, 1.527, 17.346], [7.645, 8.464, 16.122], [9.988, 0.43, 13.254], [0.579, 9.832, 16.854], [4.005, 10.343, 17.107], [5.144, 4.429, 17.192], [2.61, 0.203, 15.97], [10.451, 0.95, 18.929]]}, "structure_after_r2SCAN": {"cell_angstrom": [10.5, 10.5, 30.0], "elements": "Si O O O O Si Si O O O Si O Si O O Si Si O Si Si O O O O O O O Si O O Si O O O O O O O Si O Si Si O O Si O Si O O O O Si O O O O Si O O O Si O O Si O O Si O O Si Si Si O Hf Hf O O O O O O O O Hf O Hf O O O O O Hf O Hf O Hf O O O O O Hf Hf O O Hf Hf O O O O O Hf Hf O O O O Hf Hf O O O O Hf Hf O O O O Hf Hf O O Hf Hf O Hf Hf O O O Hf O O O O O Te Te O Te O O O O O Te La O Te O La Te O O O", "tags": "00000101101101110010101010110010110000110110010101101101111000011010010022122212111111222121212112212111221211122211112212211211122222211221221111111111111111111111111", "positions_angstrom": [[2.89, 8.423, 5.781], [7.888, 6.806, 6.129], [8.286, 2.009, 7.107], [9.665, 8.575, 5.633], [4.387, 8.602, 5.205], [8.627, 1.316, 13.435], [6.776, 9.222, 8.662], [4.242, 3.368, 9.832], [0.123, 4.671, 12.464], [8.072, 8.752, 7.798], [10.481, 9.867, 12.179], [0.13, 6.044, 10.263], [1.938, 3.24, 6.848], [7.674, 9.779, 9.957], [2.966, 0.642, 18.774], [9.056, 5.881, 9.906], [1.843, 8.073, 8.322], [3.144, 2.26, 6.368], [8.006, 8.585, 11.072], [1.388, 6.0, 6.322], [6.366, 2.018, 10.458], [4.971, 0.527, 5.615], [1.442, 9.184, 12.388], [1.742, 9.541, 5.423], [8.504, 4.684, 10.892], [8.966, 5.626, 8.317], [8.219, 7.208, 10.245], [9.477, 3.72, 11.794], [0.643, 9.047, 7.78], [0.4, 2.81, 6.543], [0.428, 1.484, 10.079], [2.182, 4.626, 6.085], [3.931, 8.228, 11.734], [8.807, 2.872, 12.972], [7.006, 9.18, 5.37], [5.868, 2.868, 6.06], [1.496, 6.551, 7.854], [10.315, 5.756, 6.025], [2.331, 8.127, 11.519], [5.635, 8.459, 9.651], [8.16, 8.385, 6.204], [6.168, 1.165, 11.821], [7.616, 0.64, 12.328], [10.125, 0.452, 6.153], [8.85, 5.644, 6.694], [2.026, 1.802, 10.252], [0.329, 9.528, 6.243], [2.062, 8.244, 9.906], [4.987, 1.571, 8.119], [10.153, 2.721, 10.739], [1.892, 6.68, 12.085], [9.874, 1.693, 7.125], [0.104, 0.092, 10.759], [5.162, 10.464, 11.435], [2.157, 7.042, 5.345], [6.655, 8.387, 11.996], [5.302, 8.871, 11.192], [2.189, 4.424, 10.874], [9.311, 8.759, 11.994], [5.635, 9.435, 7.535], [4.702, 1.822, 6.526], [6.578, 3.609, 8.421], [3.113, 8.473, 7.398], [1.098, 5.46, 11.43], [3.504, 6.188, 18.886], [1.97, 3.516, 8.432], [2.637, 3.266, 9.87], [10.328, 1.296, 8.609], [8.047, 4.34, 6.229], [5.548, 2.643, 9.23], [7.188, 3.207, 6.951], [5.518, 9.542, 5.922], [3.607, 2.342, 23.056], [0.106, 0.872, 24.449], [1.778, 7.725, 19.322], [7.102, 2.341, 23.06], [5.351, 4.829, 24.825], [5.357, 7.27, 24.876], [5.178, 0.963, 20.537], [5.358, 10.078, 24.822], [10.506, 9.049, 19.179], [8.878, 6.251, 21.059], [8.842, 8.986, 21.182], [3.501, 10.263, 20.736], [5.566, 2.083, 13.025], [0.178, 5.187, 20.796], [0.103, 4.87, 22.868], [0.101, 7.593, 23.063], [0.111, 10.121, 22.864], [8.894, 1.013, 20.997], [1.859, 10.076, 24.819], [5.453, 7.707, 19.563], [3.604, 4.87, 22.87], [3.59, 4.965, 20.723], [0.104, 2.344, 23.062], [7.117, 5.078, 20.813], [1.762, 8.971, 21.125], [3.604, 7.591, 23.066], [8.852, 4.829, 24.824], [8.745, 3.696, 21.2], [7.109, 7.589, 23.057], [1.776, 2.469, 19.455], [8.88, 7.672, 19.575], [10.56, 6.5, 19.183], [1.858, 2.017, 24.872], [3.607, 0.871, 24.447], [5.509, 2.528, 19.288], [8.85, 7.274, 24.883], [7.762, 1.382, 14.817], [5.35, 7.368, 17.406], [10.437, 1.626, 15.638], [3.61, 10.116, 22.865], [7.105, 6.123, 24.452], [8.853, 3.459, 23.351], [5.451, 3.69, 21.15], [3.693, 8.715, 19.464], [3.617, 3.401, 19.364], [9.266, 9.403, 15.624], [7.103, 0.874, 24.451], [8.854, 8.709, 23.348], [7.162, 3.811, 19.147], [1.852, 4.826, 24.824], [8.858, 10.082, 24.816], [5.276, 6.22, 20.906], [8.909, 2.472, 19.519], [1.854, 8.707, 23.348], [0.124, 3.707, 19.483], [1.836, 1.027, 20.955], [4.838, 6.284, 14.818], [5.352, 2.022, 24.878], [5.353, 3.461, 23.35], [5.357, 8.707, 23.349], [1.848, 7.268, 24.878], [7.105, 10.119, 22.867], [0.1, 6.122, 24.454], [7.1, 10.397, 20.698], [1.896, 3.721, 21.222], [1.855, 3.459, 23.348], [3.601, 6.121, 24.455], [7.236, 1.296, 19.16], [8.852, 2.022, 24.878], [7.106, 4.867, 22.869], [10.59, 10.385, 20.74], [7.175, 6.424, 19.252], [8.595, 7.468, 17.377], [1.943, 8.29, 17.446], [7.116, 4.573, 14.847], [5.45, 9.015, 21.229], [4.041, 6.058, 16.99], [6.413, 6.01, 13.92], [5.342, 0.183, 15.172], [5.894, 1.908, 14.962], [1.612, 2.997, 17.411], [7.589, 7.204, 14.931], [9.08, 3.318, 17.391], [1.963, 6.222, 20.869], [7.101, 8.982, 19.233], [0.162, 3.311, 16.287], [7.513, 5.196, 17.184], [5.02, 1.732, 17.415], [7.712, 8.673, 16.23], [9.997, 0.449, 13.284], [0.651, 10.145, 16.973], [4.064, 10.566, 17.203], [5.246, 4.658, 17.301], [2.688, 0.47, 16.069], [10.547, 1.189, 19.015]]}, "run_times": ["melt and quench of 2 cells with the learned potential PET-MAD, 64 runs (167 atoms): 2,096 to 5,328 s each on 4 vCPUs (AMD EPYC, Intel Xeon).", "r²SCAN relaxation, 128 runs (167 atoms): 142 to 1,165 s each on 16 vCPUs (AMD EPYC, Intel Xeon).", "HSE06 single point, 4 runs (167 atoms): 651 to 1,505 s each on 16 vCPUs (AMD EPYC, Intel Xeon)."]}